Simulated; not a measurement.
{"material": "Al0.75Sc0.25N with O on 6.25% of the anion sites and compensating vacancies on 2.08% of the cation sites, as a (0001) film at 0% biaxial strain", "wanted": "its permittivity, stiffness and piezoelectric constants", "series": ["Al0.75Sc0.25N with 3 O on anion sites and 1 cation vacancy, in a cell of 48 formula units, as a film: the strain changes"], "method": "Plane-wave PAW DFT in our DFT code, at 0 K, in a neutral periodic cell of 48 formula units, Al35Sc12N45O3, with a smooth cutoff centred at 570 eV (510 in HSE06). Structures were searched with the learned potential PET-MAD, and relaxed on the forces of r²SCAN+rVV10. The cations are in one fixed quasi-random arrangement. Vacancies and guest anions are on the lowest sites that a search of the stress-free phase found. The film is a bulk cell with no surfaces, whose plane is held at this strain from the same composition's stress-free wurtzite phase (positive is tensile). Its height is free. Values in r²SCAN, PBEsol and LDA are each relaxed again in that functional, on its own lattice. Gaps are between the last filled and the first empty level on four k-points that include Γ, after a search for lower electronic states, and HSE06's are on the r²SCAN+rVV10 structures. Optical permittivities and Born charges are by perturbation theory, on k-points that our DFT code refines. The ions' harmonic response, the stiffness and the Berry phases are by finite differences on the k-point (¼, ¼, ¼).", "definitions": "Permittivities are relative and at fixed strain, stiffnesses are at fixed field, and piezoelectric constants are the proper ones. All are those of one domain, with no part from moving walls, hopping defects or a change of phase. Axis 3 is c, from a cation to the anion that it bonds along c, and the tensors are averaged about it. d33f = e33/C33 and e31f = e31 − e33·C13/C33 are a clamped film's, kt² = e33²/(e33² + ε₀·ε33·C33), and the sound speed is the longitudinal one at open circuit. Stiffnesses are the slopes of the stress in the strained state, and C13 is that of σ3. The effective polar frequency is that at which one vibration with all the Born charges' strength would give the ions' part of the permittivity. The shifts are means along axis 3, for a field or a strain along it, and linearity is tested only there. Coordinations are Hoppe's effective ones.", "known_errors": ["Mean errors of r²SCAN+rVV10 against measurements at room temperature, with marks that were set beforehand: undoped wurtzites' stiffness, 5% on 15 values (mark 10%); undoped wurtzites' piezoelectric constants, 17% on 6 values (mark 20%); undoped wurtzites' static permittivity, 8% on 5 values (mark 15%); AlScN's stiffness, 5% on 14 values (mark 10%) and 8% on 6 changes with doping (mark 50%); AlScN's piezoelectric constants e, 10% on 11 values (mark 20%) and 22% on 2 changes with doping (mark 50%); AlScN's piezoelectric constants d, 13% on 7 values (mark 30%); d33 in wurtzite alloys other than AlScN, 57% on 4 values (mark 30%), which misses; their gain in d33, 37% on 6 changes with doping (mark 50%); AlN alloys' coupling, 36% on 7 values (mark 30%) and 65% on 2 changes with doping (mark 50%), which misses; AlN alloys' sound speed, 6% on 5 values (mark 7%) and 20% on 3 changes with doping (mark 50%); AlN alloys' static permittivity, 19% on 8 values (mark 20%); wurtzites' optical permittivity, 12% on 11 values (mark 10%) and 37% on 5 changes with doping (mark 50%), which misses.", "For AlN and its alloys alone, the sizes were off by these amounts: static permittivity −35 to +15% (9 values); constants e −13 to +24% (14 values); constants d −22 to +28% (9 values); coupling −4 to +94% (7 values); stiffness −16 to +14% (19 values); optical permittivity −6 to −3% (3 values).", "Most alloys' measured values are films' or resonators', and laboratories differ by up to about half, so that error may not all be the method's. Strained films, GaN's piezoelectric constants and hosts other than AlN, GaN and ZnO weren't checked against measurements.", "Against denser k-meshes, in three alloys, the semilocal permittivities, stiffnesses and e33 moved by 0.2% at most, and the shears' e by under 2%.", "In 8 polar cells VASP, along our DFT code's patterns of shifts, differed on average by 12.6% in the ions' part of ε33, 1.2% in e33 and 0.3% in C33.", "In 12 nitride alloys, the standard deviation between two or three quasi-random arrangements was 0 to 8% in e33, 1 to 12% in d33f and 0 to 5% in ε33."], "phases": {"wurtzite": {"static_permittivity_33": {"r²SCAN+rVV10": 11.52, "r²SCAN": 11.54, "PBEsol": 12.33, "LDA": 12.08}, "static_permittivity_11": {"r²SCAN+rVV10": 8.85, "r²SCAN": 8.89, "PBEsol": 9.38, "LDA": 9.19}, "optical_permittivity_33": {"r²SCAN+rVV10": 4.82, "r²SCAN": 4.8, "PBEsol": 5.26, "LDA": 5.2}, "optical_permittivity_11": {"r²SCAN+rVV10": 4.66, "r²SCAN": 4.64, "PBEsol": 5.05, "LDA": 5.0}, "e33_C_per_m2": {"r²SCAN+rVV10": 2.05, "r²SCAN": 1.98, "PBEsol": 2.15, "LDA": 2.26}, "e31_C_per_m2": {"r²SCAN+rVV10": -0.66, "r²SCAN": -0.64, "PBEsol": -0.68, "LDA": -0.72}, "e15_C_per_m2": {"r²SCAN+rVV10": -0.27, "r²SCAN": -0.25, "PBEsol": -0.27, "LDA": -0.29}, "d33f_pm_per_V": {"r²SCAN+rVV10": 8.18, "r²SCAN": 7.82, "PBEsol": 9.46, "LDA": 9.66}, "e31f_C_per_m2": {"r²SCAN+rVV10": -1.65, "r²SCAN": -1.56, "PBEsol": -1.81, "LDA": -1.94}, "thickness_coupling_kt2_percent": {"r²SCAN+rVV10": 14.1, "r²SCAN": 13.1, "PBEsol": 15.7, "LDA": 16.9}, "C33_GPa": {"r²SCAN+rVV10": 251, "r²SCAN": 253, "PBEsol": 227, "LDA": 234}, "C11_GPa": {"r²SCAN+rVV10": 317, "r²SCAN": 316, "PBEsol": 298, "LDA": 312}, "C12_GPa": {"r²SCAN+rVV10": 145, "r²SCAN": 142, "PBEsol": 141, "LDA": 150}, "C13_GPa": {"r²SCAN+rVV10": 121, "r²SCAN": 118, "PBEsol": 119, "LDA": 127}, "C44_GPa": {"r²SCAN+rVV10": 101, "r²SCAN": 101, "PBEsol": 93, "LDA": 97}, "sound_speed_along_c_km_per_s": {"r²SCAN+rVV10": 9.36, "r²SCAN": 9.37, "PBEsol": 9.01, "LDA": 9.09}, "gap_eV": {"r²SCAN+rVV10": 3.73, "r²SCAN": 3.74, "PBEsol": 3.26, "LDA": 3.24, "HSE06": 4.62}, "lattice_constants_A": {"r²SCAN+rVV10": [3.221, 4.999], "r²SCAN": [3.225, 5.012], "PBEsol": [3.228, 4.994], "LDA": [3.203, 4.946]}, "what_explains_them_in_r²SCAN+rVV10": {"c_over_a": 1.552, "mean_u": 0.3931, "least_and_most_buckling_of_a_column_A": [0.07, 0.65], "volume_per_cation_site_A3": 22.46, "density_g_per_cm3": 3.33, "by_element": {"Al": {"coordination": 4.0, "bond_A": 1.895, "bader_charge_e": 2.5, "born_charge_11_33_e": [2.61, 2.71], "shift_against_N_pm_per_MV_per_cm": 0.24, "shift_against_N_pm_per_percent_of_strain": 0.95}, "Sc": {"coordination": 4.1, "bond_A": 2.073, "bader_charge_e": 1.9, "born_charge_11_33_e": [3.01, 3.26], "shift_against_N_pm_per_MV_per_cm": 0.43, "shift_against_N_pm_per_percent_of_strain": 2.05}, "N": {"coordination": 3.8, "bond_A": 1.927, "bader_charge_e": -2.34, "born_charge_11_33_e": [-2.69, -2.79]}, "O": {"coordination": 2.8, "bond_A": 1.873, "bader_charge_e": -1.59, "born_charge_11_33_e": [-2.04, -2.84], "shift_against_N_pm_per_MV_per_cm": 0.06, "shift_against_N_pm_per_percent_of_strain": -0.31}}, "mean_stress_in_the_plane_GPa": 0.0, "vacancies'_and_guest_anions'_sites": [{"what": "cation vacancy", "bonded_sites": ["N", "O", "O", "O"]}, {"what": "O", "bonded_sites": ["Al", "Al", "Al", "vacancy"], "nearest_vacancy_A": 1.9}, {"what": "O", "bonded_sites": ["Al", "Sc", "Sc", "vacancy"], "nearest_vacancy_A": 1.9}, {"what": "O", "bonded_sites": ["Al", "Sc", "Sc", "vacancy"], "nearest_vacancy_A": 1.9}], "effective_polar_frequency_11_33_per_cm": [623, 516], "ions'_part_of_the_permittivity_33": {"linear": 6.71, "between fields of ±1 MV/cm": 6.7}, "with_the_ions_clamped": {"e33_C_per_m2": -0.48, "C33_GPa": 387}, "ions'_part_of_e33_C_per_m2": {"linear": 2.53, "between strains of ±0.5%": 2.53}}, "second_code": {"method": "VASP 6.6.1, in r²SCAN+rVV10 at 600 eV on a shifted 2×2×2 k-mesh, from its own forces, stresses and Berry phases at our DFT code's structure, with the ions free only along our DFT code's patterns of shifts", "ions'_part_of_the_permittivity_33": {"our DFT code": 6.71, "VASP": 6.57}, "e33_C_per_m2": {"our DFT code": 2.05, "VASP": 2.05}, "C33_GPa": {"our DFT code": 251, "VASP": 252}}}}, "changes": {"from": "Al0.75Sc0.25N with O on 6.25% of the anion sites and compensating vacancies on 2.08% of the cation sites, stress-free", "the wurtzite phase's static permittivity along c": {"r²SCAN+rVV10": 0.0, "r²SCAN": 0.0, "PBEsol": 0.0, "LDA": 0.0, "methods_agree_on_the_sign": "too close to tell"}, "the wurtzite phase's e33, in C/m²": {"r²SCAN+rVV10": 0.0, "r²SCAN": 0.01, "PBEsol": 0.0, "LDA": 0.01, "methods_agree_on_the_sign": "too close to tell"}, "the wurtzite phase's d33 with its plane clamped, in pm/V": {"r²SCAN+rVV10": 0.01, "r²SCAN": 0.01, "PBEsol": 0.0, "LDA": 0.03, "methods_agree_on_the_sign": "too close to tell"}, "the wurtzite phase's thickness coupling kt², in %": {"r²SCAN+rVV10": 0.0, "r²SCAN": 0.0, "PBEsol": 0.0, "LDA": 0.0, "methods_agree_on_the_sign": "too close to tell"}, "the wurtzite phase's C33, in GPa": {"r²SCAN+rVV10": 0, "r²SCAN": 0, "PBEsol": 0, "LDA": 0, "methods_agree_on_the_sign": "too close to tell"}}, "r²SCAN+rVV10_structure_of_the_wurtzite_phase": {"cell_A": [[9.664, 0.0, 0.0], [0.0, 11.159, 0.0], [0.0, 0.0, 9.999]], "fractional_positions": {"Al": "0.9985 0.0017 0.0015; 0.1548 0.2500 0.0017; 0.9980 0.1631 0.2516; 0.1636 0.4139 0.2548; 0.9932 0.0003 0.5023; 0.1503 0.2512 0.5027; 0.9919 0.1669 0.7528; 0.1532 0.4138 0.7493; 0.9966 0.4981 0.9985; 0.0042 0.6689 0.2522; 0.1574 0.9178 0.2556; 0.9924 0.4980 0.5056; 0.1549 0.7527 0.5070; 0.9910 0.6639 0.7485; 0.1585 0.9191 0.7486; 0.3288 0.1750 0.2619; 0.5043 0.4106 0.2682; 0.5095 0.2459 0.5021; 0.5067 0.7535 0.9950; 0.5067 0.9202 0.2563; 0.5126 0.7520 0.5069; 0.5061 0.9147 0.7470; 0.8338 0.2484 0.0010; 0.6688 0.1613 0.2579; 0.6750 0.9974 0.5043; 0.8330 0.2493 0.5043; 0.6739 0.1649 0.7495; 0.8361 0.4164 0.7549; 0.6707 0.5035 0.9982; 0.8407 0.7486 0.0003; 0.8382 0.9178 0.2540; 0.6783 0.5022 0.5077; 0.8348 0.7497 0.5016; 0.6785 0.6713 0.7539; 0.8400 0.9145 0.7490", "Sc": "0.1641 0.7483 0.9888; 0.3317 0.0038 0.0047; 0.4995 0.2634 0.0028; 0.3323 0.9944 0.4839; 0.3258 0.1656 0.7357; 0.5046 0.4186 0.7336; 0.3334 0.6689 0.2536; 0.3255 0.4916 0.4804; 0.3339 0.6683 0.7316; 0.6753 0.9985 0.9941; 0.8371 0.4130 0.2439; 0.6682 0.6691 0.2409", "N": "0.9998 0.0018 0.1927; 0.1611 0.2503 0.1930; 0.9939 0.1625 0.4422; 0.1374 0.4071 0.4415; 0.9973 0.0046 0.6920; 0.1432 0.2544 0.6905; 0.9945 0.1653 0.9441; 0.0163 0.5081 0.1850; 0.1580 0.7584 0.1958; 0.9977 0.6625 0.4448; 0.1453 0.9109 0.4435; 0.9955 0.5007 0.6957; 0.1462 0.7558 0.6995; 0.9878 0.6545 0.9360; 0.1561 0.9258 0.9376; 0.3314 0.0042 0.2245; 0.5012 0.2462 0.2129; 0.3282 0.1840 0.4553; 0.5231 0.4099 0.4620; 0.3326 0.9825 0.6952; 0.5136 0.2391 0.6910; 0.3198 0.1807 0.9444; 0.3357 0.4865 0.2536; 0.4989 0.7664 0.1823; 0.3333 0.6846 0.4700; 0.5203 0.9105 0.4443; 0.3137 0.4890 0.6935; 0.5223 0.7537 0.6941; 0.5015 0.9111 0.9348; 0.6705 0.9991 0.2032; 0.8323 0.2348 0.1908; 0.6719 0.1614 0.4482; 0.8326 0.4141 0.4514; 0.6740 0.9990 0.6984; 0.8325 0.2519 0.6952; 0.6741 0.1747 0.9376; 0.8330 0.4148 0.9508; 0.6529 0.4908 0.1853; 0.8491 0.7569 0.1900; 0.6711 0.6644 0.4489; 0.8349 0.9140 0.4452; 0.6866 0.5112 0.6965; 0.8363 0.7529 0.6916; 0.6721 0.6688 0.9495; 0.8508 0.9072 0.9379", "O": "0.1322 0.4013 0.9330; 0.5253 0.4274 0.9326; 0.3503 0.6844 0.9372"}}, "run_times": ["one phase's search with PET-MAD, and its r²SCAN+rVV10 relaxations in our DFT code, 2 runs (95 atoms): 926 to 4,198 s each on 4 vCPUs (AMD EPYC).", "one phase's r²SCAN+rVV10 relaxations in our DFT code as a clamped film, with starts and steps from PET-MAD (95 atoms): 111 s on 8 vCPUs (AMD EPYC).", "r²SCAN+rVV10 relaxations and responses to fields and strains, for 1 phase, in our DFT code (95 atoms): 773 s on 16 vCPUs (Intel Xeon 6975P-C).", "the phases relaxed again in r²SCAN, in our DFT code, with steps from PET-MAD (95 atoms): 75 s on 8 vCPUs (Intel Xeon).", "r²SCAN relaxations and responses to fields and strains, for 1 phase, in our DFT code (95 atoms): 602 s on 16 vCPUs (Intel Xeon).", "the phases relaxed again in PBEsol, in our DFT code, with steps from PET-MAD (95 atoms): 80 s on 8 vCPUs (Intel Xeon).", "PBEsol relaxations and responses to fields and strains, for 1 phase, in our DFT code (95 atoms): 690 s on 16 vCPUs (Intel Xeon).", "the phases relaxed again in LDA, in our DFT code, with steps from PET-MAD (95 atoms): 72 s on 8 vCPUs (Intel Xeon).", "LDA relaxations and responses to fields and strains, for 1 phase, in our DFT code (95 atoms): 471 s on 16 vCPUs (Intel Xeon).", "HSE06 single points in our DFT code, with a search for lower electronic states (95 atoms): 129 s on 16 vCPUs (Intel Xeon)."]}